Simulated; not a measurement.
{"step": "ZrI* + H* → Zr* + HI*", "face": "ZrSi₂(021)", "about": "Part of a network of reactions for the thermal atomic layer deposition of ZrSi2 on itself. The slab was cut from the crystal at rev-vdW-DF2's lattice (a = 3.698, b = 14.789, c = 3.674 Å), and is 8.9 Å thick, with its lowest 56% of atoms held and Si outermost. In rev-vdW-DF2 it had the lowest surface energy, by only 2.8%, of 36 endings of 9 low-index faces that aren't polar, each in its smallest cell, at chemical potentials midway between those of the film's equilibria with its two neighbouring solids. In rev-vdW-DF2's tests of this slab with Cl, CO and an adatom, a finer k-mesh than the energies' moved an energy of adsorption by up to 0.02 eV (1.3%), a wider cell (where the site was the same) by 0.03 eV (2.3%), and more held layers by 0.10 eV (7.1%), where the percentages are of those energies' mean size. By rev-vdW-DF2's static energies this ending would take up more Si even at the film's Si-poor limit, so a lone fragment here binds to a face that would probably be partly covered.", "method": "Plane-wave PAW DFT in our DFT code. rev-vdW-DF2 made the structures and vibrations, from starts that learned potentials proposed, and r²SCAN+rVV10, optB88-vdW and RPBE are single points on those structures. optB88-vdW is close kin to rev-vdW-DF2, so their agreement shows little, and RPBE has no dispersion, so it binds large fragments too weakly. A star marks what is adsorbed. Each fragment is alone in its cell on a clean face, where a film that grows is crowded and rough. Energies are electronic, with no zero-point energy unless they say so. The slab is Zr18Si36, with its lowest 30 atoms held, in a cell of 0.92 nm² by 25 Å, with a dipole correction. Its k-mesh is 2×2 shifted for structures and 3×3 for energies, which are extrapolated from a Gaussian smearing of 0.2 eV. Each energy had a search for lower electronic states. rev-vdW-DF2's also tested for a magnet, and the other methods have spin only where it found one. Wavenumbers are with the slab held still, so by the reduced mass the stretch of a bond to one of its atoms is too low, by up to about half where that atom is much the lighter. Reactants and products are each at their lowest found, and apart, from runs that aren't among those timed here. Atoms count as bonded within 1.22 times the sum of their covalent radii plus 0.1 Å, and hollows of different stacking aren't told apart.", "search": "The learned potential PET-MAD began 36 scans and 80 guesses with the bonds half made, and refined the lowest. DFT tried 1 of the lowest paths, and a lower one may exist. Moves between sites and conformers are taken to be faster than the step. One calculator jumped between all these structures, which is the likely cause of any warning on its trajectory's energy.", "known_errors": ["Against 15 barriers of small molecules on Ru, Rh, Ir and NiAl, derived from measurements (three are those of functionals that match molecular beams, one of them RPBE), the mean absolute error was 0.41 eV (46% of the mean size) in rev-vdW-DF2, 0.50 (55%) in r²SCAN+rVV10, 0.35 (39%) in optB88-vdW and 0.16 (18%) in RPBE. On average rev-vdW-DF2 put the 7 from the gas 0.56 eV (77%) too low, the 5 splittings on the surface 0.29 eV (31%) too low and the 3 recombinations 0.28 eV (22%) too high. In rev-vdW-DF2, 29 differences between them of over 0.2 eV (0.87 on average) were 58% off, and 86% had the right sign. So rev-vdW-DF2 missed our pass mark (0.2 eV and 25%, with differences under 50% off and 85% right in sign). RPBE met it. Trends between faces are barely tested. No measured case had a halogen, a precursor or a large ligand, or was on Mo or a silicide.", "In all 26 whole reactions that were checked against tabulated enthalpies (of metal halides, carbonyls and RuO₄), all four methods put the way from the gaseous precursor to the film too far uphill, by a mean 1.6 to 1.9 eV a molecule (47% to 57% of the mean size). Their spread doesn't show this error, and how it's shared among the steps is unknown.", "A random 162 steps were searched again on PET-MAD alone, about three times as hard and from another seed. In rev-vdW-DF2 its top was over 0.1 eV lower (about 14% of a typical barrier) in 24, and that much higher in 11. Only 10 of the lower ones were converged saddles that lead to the products, and those were at most 0.5 eV lower.", "As a test of the program alone, VASP made r²SCAN+rVV10 single points on the same structures for 1099 steps of smaller fragments without spin. Its barriers differed from our DFT code's by a mean 0.004 eV (0.6% of their mean size), and by at most 0.03."], "outcome": "On the lowest proposed path DFT couldn't converge this step's saddle, so the barrier is only an estimate, which may be too high or too low. The top is no stationary point: DFT relaxed it with its reacting coordinates held where PET-MAD's path was highest, and with springs on any other bond within the adsorbate that was about to part. Its distances from the slab were held too, as a first relaxation slid away from that point or was otherwise unsound. ", "reaction_energy_eV": {"rev-vdW-DF2": 2.39, "r²SCAN+rVV10": 2.64, "optB88-vdW": 2.45, "RPBE": 2.52, "range": "0.25 eV, 10% of their mean size (0.25 eV without RPBE)", "signs": "agree"}, "in_rev-vdW-DF2": {"apart": {"ZrI*": "Zr to 4 Si and 2 Zr", "H*": "H to 1 Si and 1 Zr", "Zr*": "Zr to 4 Si and 3 Zr", "HI*": "I to 1 Zr"}, "at_the_top": {"bonds_to_the_slab_Å": {"Zr1–Si(s)": [2.59, 2.59, 2.7, 3.06], "Zr1–Zr(s)": [3.01, 3.01, 3.77]}, "own_bonds_Å": {"I2–H3": 1.62}, "bader_charge_e": 0.92, "bader_charges_e": {"Zr1": 1.04, "I2": -0.05, "H3": -0.07}, "work_function_eV": {"clean": 4.95, "with_it": 4.57}, "d_band_centre_of_the_bonded_atoms_when_clean_eV": 1.3, "largest_move_of_a_slab_atom_Å": 0.21, "wavenumbers_cm-1": "335i 292i 13i 7 46 127 168 178 2020", "structure_Å": "Zr1 0.00 0.00 0.63; I2 -3.70 -1.44 3.63; H3 -3.98 -1.56 2.04; Si(s) 0.43 -0.28 -2.02; Zr(s) 2.71 -1.83 -1.25; Zr(s) -0.09 2.41 -1.17; Zr(s) -2.26 -0.83 -1.18; Si(s) 0.03 -2.40 -0.34; Si(s) 2.24 0.89 -0.33; Si(s) -2.50 1.68 0.08"}}, "notes": ["In RPBE the top lies below the reactants or the products, so the barrier is only the rise to the higher of those."], "run_times": ["a search for a fragment's poses with the learned potential PET-MAD (56 atoms): 121 s on 16 vCPUs (AMD EPYC).", "a search for a step's saddles with the learned potential PET-MAD (57 atoms): 557 s on 16 vCPUs (Intel Xeon).", "rev-vdW-DF2 search for a saddle and its ends in our DFT code, with the learned potential PET-MAD choosing the steps (57 atoms): 695 s on 16 vCPUs (Intel Xeon).", "rev-vdW-DF2 relaxation of a slab in our DFT code (54 atoms): 18 s on 16 vCPUs (AMD EPYC).", "rev-vdW-DF2 single point on a slab in our DFT code, with a search for lower electronic states, 3 runs (54 to 57 atoms): 11 to 163 s each on 16 vCPUs (AMD EPYC, Intel Xeon).", "r²SCAN+rVV10 single point on a slab in our DFT code, with a search for lower electronic states, 2 runs (54 to 57 atoms): 67 to 105 s each on 16 vCPUs (AMD EPYC, Intel Xeon).", "optB88-vdW single point on a slab in our DFT code, with a search for lower electronic states, 2 runs (54 to 57 atoms): 32 to 50 s each on 16 vCPUs (Intel Xeon).", "RPBE single point on a slab in our DFT code, with a search for lower electronic states, 2 runs (54 to 57 atoms): 16 to 31 s each on 16 vCPUs (AMD EPYC).", "rev-vdW-DF2 relaxation of a held top in our DFT code, with the learned potential PET-MAD choosing the steps (57 atoms): 38 s on 16 vCPUs (AMD EPYC).", "rev-vdW-DF2 force constants of an adsorbate by finite differences in our DFT code (57 atoms): 231 s on 16 vCPUs (Intel Xeon)."]}